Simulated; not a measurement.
{"formula": "BaHgPaCl6", "space_group": "P-31c", "property": "electric field gradients and quadrupole couplings", "method": {"name": "r²SCAN+rVV10", "program": "dft", "known_error": "These runs use the DFT code's usual PAW data, as the ground state did."}, "notes": ["The gradients are for atoms at rest. Vzz is the tensor's principal value of largest size. A coupling is the size of eQVzz/h, for the isotope's tabulated quadrupole moment Q (Stone, IAEA, INDC(NDS)-0833, 2021).", "Spin–orbit coupling is left out, which can move the gradients at and beside Hg and Pa. In our tests it moved some heavy elements' by next to nothing, and Bi's in Bi₂Se₃ by over half.", "We haven't compared a gradient at Hg with measurement, so the known error doesn't cover it.", "The gradients are those of the magnetic state, whose order, uneven filling of the orbitals or slight distortion can give a site a gradient or an asymmetry that the structure's symmetry forbids. Where it makes a site's atoms differ, the largest is given. An NQR line leaves out the hyperfine field of that order, which would split it.", "The remaining notes are on the crystal's structure and ground state.", "Few compounds of Pa have been made, so a missing competing phase is likelier than usual.", "A partly filled 5f shell has several states in r²SCAN, and a calculation can end in one that is up to 0.1 eV per atom above the lowest, with another gap and another ranking of the magnetic orders.", "r²SCAN puts the filled 5f levels of protactinium too high and the empty ones too low, so the real gap may be much wider than r²SCAN's, as it was by 1.5 to 2 eV in our tests of three dioxides.", "With spin–orbit coupling a gap in r²SCAN+rVV10 is usually too narrow, so it needn't be nearer the real one than the gap without.", "r²SCAN+rVV10 can choose the wrong magnetic order, or give one to a crystal that really has none."], "caution": "The crystal's structure or ground state is in some doubt; see the notes after the results.", "values": {"sites": {"Ba": {"Vzz_1e21_V_per_m2": 5.37, "asymmetry": 0.0, "isotope": "137Ba", "quadrupole_coupling_size_MHz": 30.6, "highest_NQR_line_MHz": 15.3}, "Hg": {"Vzz_1e21_V_per_m2": 1.57, "asymmetry": 0.0, "Vzz_axis": "along c", "isotope": "201Hg", "quadrupole_coupling_size_MHz": 14.7, "highest_NQR_line_MHz": 7.33}, "Pa": {"Vzz_1e21_V_per_m2": null}, "Cl": {"Vzz_1e21_V_per_m2": 2.88, "asymmetry": 0.52, "isotope": "35Cl", "quadrupole_coupling_size_MHz": 5.69, "highest_NQR_line_MHz": 2.97}}}, "structure": {"cell": {"a": 7.845, "c": 12.577}, "sites": [["Ba", "2c", "1/3", "2/3", 0.25], ["Hg", "2b", 0, 0, 0], ["Pa", "2d", "2/3", "1/3", 0.25], ["Cl", "12i", 0.0407, 0.4084, 0.6288]], "relaxed_in": "r²SCAN+rVV10", "starting_structure": "a calculated one from the Alexandria database"}, "ground_state": {"method": "r²SCAN+rVV10", "program": "dft", "energy_above_hull_meV_per_atom": 146, "magnetic_order": "ferromagnetic", "kind_of_order_is_decided_in_this_method": false}, "notes_on_the_results": {"notes": ["In 10²¹ V/m², Vzz comes out as +2.17 (asymmetry 0.00) at Pa. That isn't given as a value, since the f shell may be partly filled, and this calculation can't be relied on for which of its orbitals are filled.", "The remaining notes are on the crystal's structure and ground state.", "The crystal's relaxation moved far from the starting structure.", "The crystal's strongest bonds, judged by their lengths, formed layers before its relaxation, and now form a three-dimensional network.", "The ground state's moments on protactinium are the spins alone, without the orbital moments that spin–orbit coupling brings. The real moments on protactinium, and their order, may be quite different, or they may vanish.", "The magnetic order is undecided, since the lowest states are too close to rank with confidence. The spins lie 7.7 Å or more apart and hardly couple, so they would be paramagnetic at all but the lowest temperatures."]}, "run_times": {"this_property": ["r²SCAN+rVV10 single point with electric field gradients (18 atoms, 75 k-points, spin-polarised): 1.9 min on 4 vCPUs (Intel Xeon)."]}}